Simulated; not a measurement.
{"formula": "SrCu2Bi2", "space_group": "P2_1/m", "property": "relaxed structure and formation energy", "method": {"name": "r²SCAN+rVV10", "program": "dft"}, "notes": ["A learned potential took the relaxation's first steps, and DFT finished it. No distortion of lower symmetry was looked for, except any that an order of spins or orbitals brings, so the crystal may be unstable against one.", "The values with spin–orbit coupling rest on a further run, with no atom moved. All the others leave it out. In our tests on four compounds of Pb, formation energies lay 0.12 eV per atom below measured enthalpies on average without the coupling, and 0.03 below with it.", "The hull is built from a list of measured and predicted phases of these elements, in the same method. Most of those were relaxed by a learned potential and then loosely by DFT, which in a few left the potential's cell as it was.", "In our tests the cohesive energies of 22 transition metals missed by 0.4 eV per atom on average, and a compound carries its elements' errors in proportion.", "Without spin–orbit coupling, which lowers free atoms of Tl, Pb, Bi and Po, the cohesive energy is too high.", "The states at the Fermi level are averaged over about 0.1 eV.", "A label such as Cu1 counts that element's sites, in the structure's order.", "The formation energy is relative to fcc Sr (ferromagnetic in r²SCAN+rVV10, unlike the real metal; the moments lower that metal by about 8 meV per Sr atom), fcc Cu and rhombohedral Bi."], "values": {"formation_energy_eV_per_atom": -0.329, "energy_above_hull_meV_per_atom": 107, "cohesive_energy_eV_per_atom": 3.39, "band_gap_eV": 0.0, "states_at_fermi_level_per_eV_per_atom": 0.3, "unenhanced_sommerfeld_coefficient_mJ_per_K2_per_mol_of_atoms": 0.72, "density_g_per_cm3": 8.75, "volume_Å3_per_atom": 24.02, "magnetic_order": "none", "formation_energy_with_spin_orbit_eV_per_atom": -0.303, "band_gap_with_spin_orbit_eV": 0.0, "states_at_fermi_level_with_spin_orbit_per_eV_per_atom": 0.27, "dimensions_of_bonding": 3, "is_polar": false, "nearest_neighbours_Å": {"Cu–Bi": 2.63, "Sr–Cu": 3.2}, "neighbours": {"Sr": "8 Cu at 3.20 to 3.95 Å and 8 Bi at 3.45 to 3.79 Å [1 more Bi at 4.03 Å]", "Cu1": "5 Bi at 2.63 to 2.82 Å and 4 Sr (2 at 3.52 and 2 at 3.64 Å)", "Cu2": "4 Bi (1 at 2.68, 2 at 2.77 and 1 at 2.81 Å), 2 Cu at 2.80 Å and 4 Sr (1 at 3.20, 2 at 3.48 and 1 at 3.95 Å) [2 more Cu at 3.90 Å]", "Bi1": "5 Cu at 2.63 to 2.81 Å and 4 Sr (2 at 3.45 and 2 at 3.62 Å) [1 more Sr at 4.03 Å]", "Bi2": "4 Cu (2 at 2.75, 1 at 2.79 and 1 at 2.82 Å), 4 Bi (2 at 3.29 and 2 at 3.32 Å) and 4 Sr (2 at 3.66, 1 at 3.72 and 1 at 3.79 Å) [distorted cuboctahedron]"}, "lowest_mixture_of_other_formulas": [{"formula": "SrBi2", "space_group": "P2_1/m", "share_of_atoms": 0.6, "formation_energy_eV_per_atom": -0.726, "structure_is_by_analogy": true}, {"formula": "Cu", "share_of_atoms": 0.4}], "energy_above_that_mixture_meV_per_atom": 107}, "structure": {"cell": {"a": 4.762, "b": 4.584, "c": 11.006, "beta": 91.22}, "sites": [["Sr", "2e", 0.2236, 0.25, 0.2383], ["Cu", "2e", 0.2513, 0.25, 0.637], ["Cu", "2e", 0.8308, 0.25, 0.9992], ["Bi", "2e", 0.3084, 0.25, 0.8751], ["Bi", "2e", 0.7479, 0.25, 0.5019]], "relaxed_in": "r²SCAN+rVV10", "before_relaxation": {"source": "a calculated one from the Alexandria database", "space_group": "P2_1/m", "cell": {"a": 4.89, "b": 4.597, "c": 11.19, "beta": 91.25}, "sites": [["Sr", "2e", 0.2153, 0.25, 0.2388], ["Cu", "2e", 0.2509, 0.25, 0.6388], ["Cu", "2e", 0.8373, 0.25, 0.9983], ["Bi", "2e", 0.3164, 0.25, 0.8768], ["Bi", "2e", 0.7484, 0.25, 0.5054]]}}, "notes_on_the_results": {"notes": ["Another structure of this formula, one built by analogy with a form of SrCu₂Sb₂, in space group P4/nmm, lies 7 meV per atom above the crystal.", "No lower state came from starting with parallel spins."], "on_the_method": {"known_error": "On compounds with a large volume per atom in our tests, it missed measured formation enthalpies by 0.06 eV per atom and volumes by 1.7% on average. Its competing phases and elements may have used any of our builds. Put on one zero, their energies agreed within 0.13 meV per atom in nine of ten, but about one magnetic run in fifty ended in another state."}}, "run_times": {"relaxation_and_ground_state": ["The learned potential PET-MAD, first guess at the structure, which DFT may not use (10 atoms): 11 s on 4 vCPUs (Intel Xeon).", "r²SCAN+rVV10 single point, 2 runs (10 atoms): 12 s (128 k-points, light settings) and 14 s (40 k-points, spin-polarised) on 4 vCPUs.", "r²SCAN+rVV10 single point, 3 runs (10 atoms): from 9 s to 19 s (both of those: 128 k-points, spin-polarised, light settings) on 16 vCPUs, summing to 41 s.", "r²SCAN+rVV10 relaxation, 2 runs (10 atoms): 12 s (168 k-points, 5 steps) and 25 s (384 k-points, 4 steps) on 16 vCPUs.", "r²SCAN+rVV10 single point with band energies (10 atoms, 196 k-points, bands at 265 k-points): 17 s on 16 vCPUs (AMD EPYC).", "r²SCAN+rVV10 single point with density of states (10 atoms, 96 k-points, 768-point k-mesh for the density of states): 25 s on 16 vCPUs (Intel Xeon).", "r²SCAN+rVV10+SOC single point with density of states (10 atoms, 96 k-points, 768-point k-mesh for the density of states): 56 s on 16 vCPUs (AMD EPYC).", "Together these used 49 vCPU-minutes."]}}